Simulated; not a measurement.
{"formula": "ScZrZn2Ga2", "space_group": "P-3m1", "property": "orbital make-up of the electronic states", "method": {"name": "r²SCAN, with Löwdin's projections of the states", "program": "our DFT code", "known_error": "In our tests on 61 crystals, our DFT code and VASP agreed within 0.05 eV on a centre and 1 point on a share nine times in ten, but another choice of orbitals often changes a share by 10 to 60% of itself, and typically moves a centre by 0.1 eV, or by 0.3 for an early metal's d and 0.7 for a metal's p."}, "notes": ["Our DFT code projects the states on free atoms' orbitals, made orthogonal by Löwdin's method, and our own script averages over energy, so counts and shares are approximate.", "A shell's centre is the mean energy of the middle 80% of its filled states, over all its element's atoms, and its marks are the means around their 10% and 90% points. Its count includes its share of the bonds, so a formally empty shell has one too.", "In our tests against measurement (in arXiv:1505.05245 and arXiv:2007.11150), r²SCAN put the d states of Zn and Cd 1.6 to 3.2 eV too high.", "Energies are from the Fermi level, and states are counted down to −17 eV. A shell may have gaps between its marks, so its centre is a mean and needn't be a level. Weight in a distant band can pull a mark far out, and the centre too.", "Densities of states are of both spins, and are converged to about 5%, except beside narrow peaks and in dips. Those at the Fermi level are averaged over about 0.1 eV, so beside a steep edge they take in its tail.", "The rest of the states lies in shells that aren't named, such as most elements' outer s, or in no orbital, as between the atoms. Most metals' empty p shells aren't projected on, so their neighbours' counts and shares take in part of that weight.", "The d shell of Sc is wide enough to take in part of the neighbours' states, so its weight in the filled states and at the Fermi level can be too high."], "structure": {"cell": {"a": 4.268, "c": 6.507}, "sites": [["Sc", "1a", 0, 0, 0], ["Zr", "1b", 0, 0, 0.5], ["Zn", "2d", "1/3", "2/3", 0.2459], ["Ga", "2d", "1/3", "2/3", 0.7545]], "relaxed_in": "r²SCAN", "starting_structure": "a calculated one from the Open Quantum Materials Database"}, "values": {"filled_shells": {"Sc 3d": {"electrons_per_atom": 2.0, "centre_eV": -1.82, "lower_mark_eV": -6.1, "upper_mark_eV": -0.2}, "Zr 4d": {"electrons_per_atom": 3.3, "centre_eV": -2.04, "lower_mark_eV": -6.1, "upper_mark_eV": -0.4}, "Zn 3d": {"electrons_per_atom": 9.9, "centre_eV": -7.66, "lower_mark_eV": -8.0, "upper_mark_eV": -7.3}, "Ga 4s": {"electrons_per_atom": 1.3, "centre_eV": -7.07, "lower_mark_eV": -9.0, "upper_mark_eV": -3.5}, "Ga 4p": {"electrons_per_atom": 3.0, "centre_eV": -2.76, "lower_mark_eV": -6.5, "upper_mark_eV": -0.9}}, "states_at_the_fermi_level_per_eV_per_atom": 0.39, "mean_states_per_eV_per_atom_in_ranges_from_the_fermi_level": {"−1.5 to 0 eV": 0.48, "−0.3 to 0 eV": 0.38, "0 to 0.3 eV": 0.4, "0 to 1.5 eV": 0.36}, "shares_at_the_fermi_level_percent": {"Zr 4d": 37, "Sc 3d": 37, "Ga 4p": 14, "Zn 3d": 1, "Ga 4s": 1, "the rest": 10}, "states_at_the_fermi_level_per_eV_per_atom_of_its_element": {"Sc 3d": 0.86, "Zr 4d": 0.88, "Zn 3d": 0.014, "Ga 4s": 0.008, "Ga 4p": 0.17}}, "ground_state": {"method": "r²SCAN", "program": "our DFT code", "energy_above_hull_meV_per_atom": 22, "magnetic_order": "none"}, "notes_on_the_results": {"notes": ["Within 1.5 eV of the Fermi level the density of states, per eV and atom and averaged over about 0.1 eV, is highest (0.71) at −0.60 eV. It stays above half of that from −2.63 to −0.38 eV, which reaches beyond those 1.5 eV. Within 1.5 eV of the Fermi level it is lowest (0.24) at +0.85 eV."]}, "run_times": {"this_property": ["Our DFT code, r²SCAN single point with density of states (6 atoms, 600 k-points, 3,240-point k-mesh for the density of states): 12 s on 16 vCPUs (AMD EPYC)."]}}